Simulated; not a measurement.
{"step": "Ni(CH3N(CH2)CH2CH(CH3)O)(dmap)* → Ni(dmap)* + CH3N(CH2)CH2CH(CH3)O*", "abbreviations": {"dmap": "1-dimethylamino-2-propoxide, C5H12NO"}, "face": "Ni(111)", "about": "Part of a network of reactions for the thermal atomic layer deposition of Ni on itself. The slab was cut from the crystal at rev-vdW-DF2's lattice (a = 3.497 Å), and is 6.1 Å thick, with its lowest 50% of atoms held. It's a magnet in rev-vdW-DF2, with up to 0.7 μB on an atom, and the learned potentials that proposed its structures take no spin. In rev-vdW-DF2's tests of this slab with Cl, CO and an adatom, a finer k-mesh than the energies' moved an energy of adsorption by up to 0.01 eV (0.8%), a wider cell (where the site was the same) by 0.007 eV (0.4%), and more held layers by 0.01 eV (0.6%), where the percentages are of those energies' mean size. r²SCAN+rVV10 makes the clean slab a stronger magnet than rev-vdW-DF2 does (0.81 μB an atom against 0.65), and can stand apart on it: counted from CH₄ and H₂, it puts a C atom 0.48 eV higher, against at most 0.13 on the pure metals without spin.", "method": "Plane-wave PAW DFT in our DFT code. rev-vdW-DF2 made the structures and vibrations, from starts that learned potentials proposed, and r²SCAN+rVV10, optB88-vdW and RPBE are single points on those structures. optB88-vdW is close kin to rev-vdW-DF2, so their agreement shows little, and RPBE has no dispersion, so it binds large fragments too weakly. A star marks what is adsorbed. Each fragment is alone in its cell on a clean face, where a film that grows is crowded and rough. Energies are electronic, with no zero-point energy unless they say so. The slab is Ni100, with its lowest 50 atoms held, in a cell of 1.32 nm² by 25 Å, with a dipole correction. Its k-mesh is 2×2 shifted for structures and 2×2 shifted for energies, which are extrapolated from a Gaussian smearing of 0.2 eV. Each energy had a search for lower electronic states. rev-vdW-DF2's also tested for a magnet, and the other methods have spin only where it found one. Wavenumbers are with the slab held still, so by the reduced mass the stretch of a bond to one of its atoms is too low, by up to about half where that atom is much the lighter. Reactants and products are each at their lowest found, and apart, from runs that aren't among those timed here. Atoms count as bonded within 1.22 times the sum of their covalent radii plus 0.1 Å, and hollows of different stacking aren't told apart.", "search": "The learned potential PET-MAD began 32 scans, and refined the lowest, which it also tried at 24 other places. Another learned potential climbed from 32 copies of the lowest tops. DFT tried 2 of the lowest paths, and a lower one may exist. Moves between sites and conformers are taken to be faster than the step. One calculator jumped between all these structures, which is the likely cause of any warning on its trajectory's energy.", "known_errors": ["Against 15 barriers of small molecules on Ru, Rh, Ir and NiAl, derived from measurements (three are those of functionals that match molecular beams, one of them RPBE), the mean absolute error was 0.41 eV (46% of the mean size) in rev-vdW-DF2, 0.50 (55%) in r²SCAN+rVV10, 0.35 (39%) in optB88-vdW and 0.16 (18%) in RPBE. On average rev-vdW-DF2 put the 7 from the gas 0.56 eV (77%) too low, the 5 splittings on the surface 0.29 eV (31%) too low and the 3 recombinations 0.28 eV (22%) too high. In rev-vdW-DF2, 29 differences between them of over 0.2 eV (0.87 on average) were 58% off, and 86% had the right sign. So rev-vdW-DF2 missed our pass mark (0.2 eV and 25%, with differences under 50% off and 85% right in sign). RPBE met it. Trends between faces are barely tested. No measured case had a halogen, a precursor or a large ligand, or was on Mo or a silicide.", "In all 26 whole reactions that were checked against tabulated enthalpies (of metal halides, carbonyls and RuO₄), all four methods put the way from the gaseous precursor to the film too far uphill, by a mean 1.6 to 1.9 eV a molecule (47% to 57% of the mean size). Their spread doesn't show this error, and how it's shared among the steps is unknown.", "A random 162 steps were searched again on PET-MAD alone, about three times as hard and from another seed. In rev-vdW-DF2 its top was over 0.1 eV lower (about 14% of a typical barrier) in 24, and that much higher in 11. Only 10 of the lower ones were converged saddles that lead to the products, and those were at most 0.5 eV lower.", "As a test of the program alone, VASP made r²SCAN+rVV10 single points on the same structures for 1099 steps of smaller fragments without spin. Its barriers differed from our DFT code's by a mean 0.004 eV (0.6% of their mean size), and by at most 0.03."], "outcome": "The top is a saddle that was converged on DFT's forces, with a negative curvature along its mode. DFT relaxations from its two sides gave the structures before and after it. Those could stop at 0.05 eV/Å, so either may be a shelf and no true minimum.", "top_above_the_reactants_eV": {"rev-vdW-DF2": 0.74, "r²SCAN+rVV10": 0.66, "optB88-vdW": 0.74, "RPBE": 0.65, "range": "0.09 eV, 13% of their mean size (0.08 eV without RPBE)"}, "reaction_energy_eV": {"rev-vdW-DF2": -0.05, "r²SCAN+rVV10": -0.04, "optB88-vdW": -0.06, "RPBE": -0.49, "range": "0.45 eV, 281% of their mean size (0.02 eV without RPBE)", "signs": "agree"}, "rates": {"about": "By transition-state theory, at kT/h over the highest in free energy of the top and the two sides, with no tunnelling, diffusion or count of equivalent paths. Where two fragments meet, a constant is per site, and is to be multiplied by both coverages. The adsorbate's atoms vibrate harmonically on a rigid slab, with imaginary modes and those under 50 cm⁻¹ raised to that, which understates the entropy of what is loosely bound.", "°C": [200, 300, 400], "forward": {"rev-vdW-DF2_zero_point_change_to_the_top_eV": -0.01, "rev-vdW-DF2_prefactor_over_the_top_at_300_°C_per_s": "6.6e+12", "log10_rate_constant_per_s": {"rev-vdW-DF2": [5.1, 6.5, 7.4], "r²SCAN+rVV10": [5.9, 7.1, 8.0], "optB88-vdW": [5.1, 6.5, 7.4], "RPBE": [6.0, 7.2, 8.1], "range": [0.9, 0.7, 0.7], "range_without_RPBE": [0.8, 0.6, 0.6]}}, "backward": {"rev-vdW-DF2_zero_point_change_to_the_top_eV": -0.07, "rev-vdW-DF2_prefactor_over_the_top_at_300_°C_per_s": "2.5e+12", "log10_rate_constant_per_s": {"rev-vdW-DF2": [4.7, 6.1, 7.0], "r²SCAN+rVV10": [5.6, 6.8, 7.7], "optB88-vdW": [4.6, 6.0, 7.0], "RPBE": [0.9, 2.9, 4.4], "range": [4.7, 3.9, 3.3], "range_without_RPBE": [1.0, 0.8, 0.7]}}}, "in_rev-vdW-DF2": {"apart": {"Ni(CH3N(CH2)CH2CH(CH3)O)(dmap)*": "Ni to 2 Ni; C to 2 Ni; N to 1 Ni; O to 1 Ni (×2)", "Ni(dmap)*": "Ni to 3 Ni; O to 1 Ni", "CH3N(CH2)CH2CH(CH3)O*": "C to 1 Ni; N to 1 Ni; O to 3 Ni"}, "along_the_path": {"before": {"eV_against_the_top_on_the_structures_mesh": -0.34, "parting_Ni1–O19_Å": 1.96, "bonded": "Ni to 3 Ni; C to 2 Ni; N to 1 Ni; O to 1 Ni (×2)"}, "top": {"eV_against_the_top_on_the_structures_mesh": 0.0, "parting_Ni1–O19_Å": 3.0, "bonded": "Ni to 4 Ni; C to 2 Ni; N to 1 Ni; O to 2 Ni; O to 1 Ni"}, "after": {"eV_against_the_top_on_the_structures_mesh": -0.01, "parting_Ni1–O19_Å": 3.14, "bonded": "Ni to 4 Ni; C to 2 Ni; N to 1 Ni; O to 3 Ni; O to 1 Ni"}}, "at_the_top": {"bonds_to_the_slab_Å": {"Ni1–Ni(s)": [2.26, 2.35, 2.62, 2.67], "C2–Ni(s)": [2.05, 2.14], "N5–Ni(s)": [2.11], "O19–Ni(s)": [1.9, 2.0], "O26–Ni(s)": [1.99]}, "own_bonds_Å": {"C2–N5": 1.47, "N5–C6": 1.47, "N5–C10": 1.47, "C10–C13": 1.53, "C13–C15": 1.52, "C13–O19": 1.43, "C20–C24": 1.52, "Ni1–O26": 1.92, "C24–O26": 1.43, "C24–C27": 1.53, "Ni1–N30": 2.06, "C27–N30": 1.49, "N30–C31": 1.48, "N30–C35": 1.48}, "bader_charge_e": -0.73, "bader_charges_e": {"Ni1": 0.45, "C2": 0.04, "N5": -0.95, "C6": 0.28, "C10": 0.3, "C13": 0.51, "C15": 0.01, "O19": -1.05, "C20": 0.01, "C24": 0.51, "O26": -1.01, "C27": 0.28, "N30": -0.94, "C31": 0.31, "C35": 0.3}, "work_function_eV": {"clean": 5.34, "with_it": 3.34}, "d_band_centre_of_the_bonded_atoms_when_clean_eV": -1.46, "moment_of_the_cell_μB": {"clean": 64.57, "with_it": 64.57}, "largest_move_of_a_slab_atom_Å": 0.24, "wavenumbers_cm-1": "57i 51 61 64 86 100 103 110 130 144 166 170 191 193 211 214 237 238 241 246 264 270 291 295 312 341 353 365 399 409 436 454 459 472 474 512 520 542 550 803 817 825 835 893 894 902 910 964 978 1006 1009 1037 1052 1062 1066 1080 1090 1104 1109 1114 1150 1166 1167 1218 1223 1231 1248 1275 1283 1294 1301 1330 1336 1346 1346 1350 1383 1386 1400 1403 1414 1418 1419 1420 1421 1422 1429 1433 1434 1446 1449 2667 2843 2852 2863 2866 2873 2878 2886 2899 2918 2919 2921 2927 2959 2959 2973 2988 3000 3005 3010 3017 3018 3041", "structure_Å": "Ni1 0.00 0.00 1.82; C2 -6.26 2.10 1.75; H3 -6.63 2.95 2.36; H4 -7.00 1.27 1.93; N5 -4.93 1.65 2.16; C6 -4.17 2.71 2.85; H7 -4.54 2.83 3.89; H8 -4.31 3.66 2.30; H9 -3.10 2.48 2.85; C10 -4.86 0.38 2.91; H11 -5.54 -0.34 2.42; H12 -5.18 0.52 3.96; C13 -3.43 -0.16 2.84; H14 -2.77 0.49 3.44; C15 -3.32 -1.58 3.35; H16 -3.63 -1.64 4.40; H17 -2.29 -1.95 3.26; H18 -3.97 -2.25 2.75; O19 -2.98 -0.05 1.49; C20 3.60 -1.41 3.20; H21 4.16 -1.20 4.12; H22 3.65 -2.49 2.99; H23 4.09 -0.89 2.35; C24 2.15 -0.96 3.32; H25 1.70 -1.50 4.18; O26 1.36 -1.30 2.18; C27 2.05 0.55 3.56; H28 2.51 0.84 4.52; H29 2.57 1.07 2.74; N30 0.63 0.99 3.52; C31 -0.10 0.52 4.71; H32 -1.12 0.93 4.70; H33 0.40 0.85 5.64; H34 -0.17 -0.58 4.71; C35 0.57 2.47 3.47; H36 1.13 2.83 2.59; H37 -0.47 2.79 3.36; H38 1.00 2.91 4.39; Ni(s) 1.74 -1.15 0.24; Ni(s) 0.54 1.09 -0.08; Ni(s) -0.74 -1.19 -0.06; Ni(s) -1.87 1.01 0.20; Ni(s) -6.96 1.02 0.05; Ni(s) -5.77 3.15 0.06; Ni(s) -4.43 1.08 0.20; Ni(s) -3.24 -1.23 0.02"}}, "notes": ["Whatever has over nine atoms other than H is in a wider cell than the rest. Each energy is taken against its own cell's clean slab."], "doubts": ["Some of these results are doubtful; see the notes after them."], "notes_on_the_results": {"doubts": ["Ni(CH3N(CH2)CH2CH(CH3)O)(dmap)* changes the cell's moment by -0.9 μB in rev-vdW-DF2, but by +1.1 in r²SCAN+rVV10, so their magnetic states may differ."]}, "run_times": ["a search for a fragment's poses with the learned potential PET-MAD (138 atoms): 1,194 s on 16 vCPUs (Intel Xeon).", "a search for a step's saddles with the learned potential PET-MAD (138 atoms): 3,726 s on 16 vCPUs (Intel Xeon).", "rev-vdW-DF2 search for a saddle and its ends in our DFT code, with the learned potential PET-MAD choosing the steps (138 atoms): 11,031 s on 16 vCPUs (Intel Xeon).", "rev-vdW-DF2 relaxation of a slab in our DFT code (100 atoms): 535 s on 16 vCPUs (Intel Xeon).", "rev-vdW-DF2 single point on a slab in our DFT code, with a search for lower electronic states, 3 runs (100 to 138 atoms): 329 to 577 s each on 16 vCPUs (AMD EPYC, Intel Xeon).", "r²SCAN+rVV10 single point on a slab in our DFT code, with a search for lower electronic states, 2 runs (100 to 138 atoms): 732 to 2,586 s each on 16 vCPUs (Intel Xeon).", "optB88-vdW single point on a slab in our DFT code, with a search for lower electronic states, 2 runs (100 to 138 atoms): 347 to 526 s each on 16 vCPUs (Intel Xeon).", "RPBE single point on a slab in our DFT code, with a search for lower electronic states, 2 runs (100 to 138 atoms): 389 to 636 s each on 16 vCPUs (Intel Xeon).", "searches for saddles and their ends with a learned potential, and not DFT (138 atoms): 17 s on one shared H100.", "rev-vdW-DF2 force constants of an adsorbate by finite differences in our DFT code, 7 runs (138 atoms): 2,086 to 5,507 s each on 16 vCPUs (Intel Xeon)."]}